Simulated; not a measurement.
{"material": "a (100) superlattice of anatase TiO₂ and ZrO₂, with 1 and 1 planes of cations in turn, stress-free", "wanted": "its permittivity, soft modes and gap, as a capacitor's dielectric", "series": ["a (100) superlattice of anatase TiO₂ and another oxide, with 1 and 1 planes of cations in turn, stress-free: that oxide changes", "a (hkl) superlattice of anatase TiO₂ and ZrO₂, with 1 and 1 planes of cations in turn, stress-free: the layers' plane changes", "a (100) superlattice of anatase TiO₂ and ZrO₂, stress-free: the number of planes of each changes"], "method": "Plane-wave PAW DFT in VASP 6.6.1 (a patched build, r10 and r13), at 0 K and without spin, in a neutral periodic cell, Ti₄Zr₄O₁₆. It has a cutoff of 600 eV, mostly the GW potentials, a correction for Pulay stress, and 8 k-points, moved a quarter of a step off Γ. The learned potential PET-MAD searched for distortions from 34 shaken starts, and PBEsol relaxed its lowest 3 minima and went on from the lowest. Each functional relaxed the atoms and the lattice itself, and went on downhill wherever a vibration at Γ was unstable, alone or with a strain, whose stiffness was taken from the learned potential. So only distortions with this cell's period were tried. Force constants are by central differences: along all 69 directions in PBEsol, and along the soft and polar ones (13 in r²SCAN+rVV10 and 14 in the LDA) in the others, with PBEsol's between the rest. Optical permittivities and Born charges are by perturbation theory, which VASP doesn't have for meta-GGAs. So each permittivity that is labelled r²SCAN+rVV10 has that functional's structure and forces, but PBEsol's optical part and Born charges on that structure. For fields of 1 MV/cm, the atoms are relaxed at fixed strain under the field's forces on their zero-field Born charges, with the symmetry that the field leaves. Gaps are on a finer mesh through Γ. A hybrid's is for the r²SCAN+rVV10 structure, as PBEsol's gap there plus the hybrid's change from it on a coarse mesh. The dielectric-dependent hybrid is PBE0 with its share of exact exchange set to 1 over PBEsol's mean optical permittivity there. In the LDA the force constants and the relaxations in a field have a real-space grid twice as fine as the structure's, since the force on Zr is sensitive to it.", "definitions": "Permittivities are relative and at fixed strain, for one domain with classical ions at 0 K, and have no part from moving walls, hopping defects or carriers. a, b and c are the conventional axes of the ideal anatase structure, as this cell deforms them. Where it shears them, values along a, b and c are along the three perpendicular directions that lie nearest to them. A mean is a third of the trace. A numerical range is for every force constant being 0.1 eV/Å² stiffer or softer, and a permittivity is given as over a value where a direction that carries a dipole is too flat to resolve. The permittivity between two fields is the change in electric displacement over the change in field, each applied to the relaxed cell. An axis's soft mode is the lowest transverse vibration that gives at least a tenth of the ions' permittivity along it, or else the one that gives most. Where several give about a tenth, a slight change in the forces can change which that is. A negative frequency is an imaginary one. A polar distortion is one that allows a polarisation which the ions on their ideal sites wouldn't, and may be only a dopant's off-centring. Shifts are from the nearest ideal sites, less the anions' mean shift. Their polarisation has no part from the electrons, and includes that of the atoms that move around a dopant or vacancy, which isn't ferroelectricity. Space groups hold within 0.012 Å, and coordinations are Hoppe's effective ones. A cell's framework is the bonds of the cations on Ti's sites, up to 1.3 times each one's mean length. The cell counts as its phase while it keeps most of the ideal framework's bonds, gains few others, and keeps roughly its shape, so it may be tilted, distorted, or rebuilt around a dopant.", "known_errors": ["Against measurements, where the first method is judged by marks that were set beforehand. In these checks alone, a cell with any polar distortion counts as having a 1/ε of 0, since none of the measured crystals is ferroelectric.", "1/ε of rutile, anatase, SnO₂ and GeO₂ at room temperature, in r²SCAN+rVV10, PBEsol and the LDA: 7 values are off by a mean 27%, 31% and 21%, or with signs −23%, −31% and −19% (mark 20%). That misses.", "1/ε of rutile, titanates and BaZrO₃ under 50 K, in r²SCAN+rVV10, PBEsol and the LDA: 6 values are off by a mean 32%, 49% and 31%, or with signs −27%, −49% and −2.7% (mark 20%). That misses.", "1/ε between undoped oxides or their axes, in r²SCAN+rVV10, PBEsol and the LDA: 20 changes are off by 23%, 24% and 26% of their mean size (mark 50%); the sign is right in 20, 20 and 20 of 20 (mark 80%). That passes. Scored again afterwards, with each polar cell's own permittivity: 20 changes are off by 24%, 26% and 26% of their mean size; the sign is right in 20, 19 and 20 of 20.", "SrTiO₃'s permittivity between ±1 MV/cm at room temperature, from a fit that is probably extrapolated, and which of two directions in rutile a field lowers more, in r²SCAN+rVV10, PBEsol and the LDA: 1 value is off by 39%, 54% and 17%, or with signs 39%, 54% and 17% (mark 30%); the sign is right in 1, 1 and 1 of 1 (mark 100%). That misses.", "Undoped oxides' soft modes at room temperature, in r²SCAN+rVV10, PBEsol and the LDA: 11 values are off by a mean 17%, 27% and 15%, or with signs −14%, −27% and −9% (mark 15%). That misses.", "Undoped oxides' lattice constants at room temperature, in r²SCAN+rVV10, PBEsol and the LDA: 12 values are off by a mean 0.2%, 0.3% and 1.2%, or with signs −0.2%, −0.3% and −1.2% (mark 0.5%). That passes.", "Undoped oxides' optical permittivity, which for the first method is PBEsol's on its structure, in r²SCAN+rVV10, PBEsol and the LDA: 7 values are off by a mean 15%, 16% and 15%, or with signs 15%, 16% and 15% (mark 10%). That misses.", "Undoped oxides' gaps, mostly optical ones, in HSE06, the dielectric-dependent hybrid, r²SCAN+rVV10, PBEsol and the LDA: 18 values are off by a mean 8%, 6%, 29%, 42% and 40%, or with signs −2.6%, 3.0%, −29%, −42% and −40% (mark 10%); 11 changes are off by 38%, 20%, 38%, 48% and 43% of their mean size (mark 50%); the sign is right in 10, 11, 10, 9 and 10 of 11 (mark 80%). That passes.", "No superlattice has a check against measurements.", "A ferroelectric cell's permittivity is that of one frozen domain. So a dopant or strain that makes it more polar can lower it here, and yet raise it at room temperature, by bringing the Curie point nearer. No such permittivity has a check against measurements.", "A finer k-mesh moved a soft mode's force constant by up to 0.1 eV/Å² in rutile, anatase and SrTiO₃, which is about 3% of a permittivity of 100, and 30% of one of 1,000. Equivalent axes can differ by as much. Four cases were repeated whole on finer meshes, which moved their gaps by under 1%.", "In the first 63 repeats in Quantum ESPRESSO, with other potentials, PBEsol's 1/ε differed by a median 3%. Soft crystals differed more: KTaO₃'s permittivity was about 330 here and 2,500 there, and BaO's 109 and 75.", "The learned potential slightly favours polar forms. Of the first 135 cells that were searched again from another seed, two ended lower, by 1 and 4 meV per formula unit. "], "static_permittivity_normal_to_the_layers": {"r²SCAN+rVV10": 21.8, "LDA": 25.0}, "static_permittivity_along_a_b_c": {"r²SCAN+rVV10": [22.3, 38.5, 18.6], "LDA": [25.4, 39.0, 18.2]}, "mean_static_permittivity": {"r²SCAN+rVV10": 26.4, "LDA": 27.5}, "principal_static_permittivities": {"r²SCAN+rVV10": [12.9, 28.0, 38.5], "LDA": [13.4, 30.2, 39.0]}, "optical_permittivity_along_a_b_c": {"LDA": [5.39, 5.52, 5.11]}, "normal to the layers": {"static_permittivity's_numerical_range": {"r²SCAN+rVV10": [21.7, 22.0], "LDA": [24.7, 25.2]}, "permittivity_between_fields_of_±1_MV_per_cm": {"r²SCAN+rVV10": 21.9, "LDA": 25.2}, "polarisation_gained_in_each_field_uC_per_cm2": {"r²SCAN+rVV10": [1.85, 1.85], "LDA": [2.15, 2.15]}, "energy_stored_in_each_field_J_per_cm3": {"r²SCAN+rVV10": [0.93, 0.93], "LDA": [1.08, 1.08]}}, "its_share_of_the_ions'_permittivity": {"r²SCAN+rVV10": [0.11, 0.19, 0.1], "LDA": [0.18, 0.24, 0.12]}, "gap_eV": {"r²SCAN+rVV10": 3.03, "LDA": 2.55, "HSE06": 4.21, "dielectric-dependent hybrid": 4.39}, "dielectric-dependent_hybrid's_share_of_exact_exchange": 0.19, "space_group": {"r²SCAN+rVV10": "P2_1/m", "PBEsol": "P2_1/m", "LDA": "P2_1/m"}, "a_b_c_A": {"r²SCAN+rVV10": [3.916, 3.844, 10.136], "LDA": [3.873, 3.809, 10.064]}, "angles_deg": {"r²SCAN+rVV10": [90.0, 86.6, 90.0], "LDA": [90.0, 86.7, 90.0]}, "volume_per_formula_unit_A3": {"r²SCAN+rVV10": 38.08, "LDA": 37.06}, "mean_polar_shift_of_Ti_along_a_b_c_A": {"r²SCAN+rVV10": [0.0, 0.0, 0.0], "LDA": [0.0, 0.0, 0.0]}, "what_explains_them_in_r²SCAN+rVV10": {"by_element": {"Zr": {"mean_bond_A": 2.076, "shortest_bond_A": 2.033, "coordination": 5.8, "largest_shift_A": 0.22}, "Ti": {"mean_bond_A": 1.946, "shortest_bond_A": 1.841, "coordination": 5.6, "largest_shift_A": 0.16}, "O": {"largest_shift_A": 0.41}}, "framework's_bonds": {"ideal": 48, "lost": 0, "new": 0}, "valence_edge": {"over_the_mean_potential_at_the_oxygen_cores_eV": 122.16, "elements'_shares": {"O": 0.96}}, "conduction_edge": {"over_the_mean_potential_at_the_oxygen_cores_eV": 125.19, "elements'_shares": {"Ti": 0.91, "O": 0.08}}}, "changes": {"from": "anatase TiO₂, stress-free", "1000 over the mean static permittivity": {"r²SCAN+rVV10": 16.8, "LDA": 13.9, "methods_agree_on_the_sign": "yes"}, "the gap, in eV": {"r²SCAN+rVV10": 0.48, "LDA": 0.44, "HSE06": 0.52, "dielectric-dependent hybrid": 0.89, "methods_agree_on_the_sign": "yes"}}, "wholly_in_r²SCAN+rVV10": {"method": "The same structure and force constants, with r²SCAN+rVV10's own optical permittivity and Born charges, from finite fields on a k-mesh of their own. In tests in PBEsol, such meshes made the optical permittivity 2 to 3% too low.", "static_permittivity_along_a_b_c": [21.5, 36.8, 17.9], "optical_permittivity_along_a_b_c": [4.84, 4.97, 4.68]}, "r²SCAN+rVV10_structure": {"cell_A": [[3.915, 3.844, 0.118], [3.915, -3.844, 0.118], [-0.295, 0.0, -10.132]], "fractional_positions": {"Zr": "0.9769 0.4769 0.5107; 0.4769 0.9769 0.5107; 0.2731 0.2731 0.2393; 0.7731 0.7731 0.2393", "Ti": "0.9866 0.9866 0.9878; 0.2634 0.7634 0.7622; 0.7634 0.2634 0.7622; 0.4866 0.4866 0.9878", "O": "0.0514 0.5514 0.3042; 0.9903 0.4903 0.7240; 0.9954 0.9954 0.7951; 0.5514 0.0514 0.3042; 0.2597 0.2597 0.0260; 0.1986 0.1986 0.4458; 0.4903 0.9903 0.7240; 0.0203 0.0203 0.1809; 0.2297 0.7297 0.5691; 0.2546 0.7546 0.9549; 0.4954 0.4954 0.7951; 0.7297 0.2297 0.5691; 0.7597 0.7597 0.0260; 0.6986 0.6986 0.4458; 0.7546 0.2546 0.9549; 0.5203 0.5203 0.1809"}}, "run_times": ["a search with the learned potential PET-MAD (24 atoms): 80 s on 16 vCPUs (Intel Xeon).", "PBEsol relaxation in VASP, 4 runs (24 atoms): 176 to 241 s each on 16 vCPUs (AMD EPYC, Intel Xeon).", "PBEsol forces on displaced atoms in VASP, 2 runs (24 atoms): 690 to 756 s each on 16 vCPUs (AMD EPYC).", "r²SCAN+rVV10 relaxation in VASP (24 atoms): 649 s on 16 vCPUs (AMD EPYC).", "PBEsol permittivity and Born charges by perturbation theory in VASP, 2 runs (24 atoms): 683 to 801 s each on 16 vCPUs (AMD EPYC).", "r²SCAN+rVV10 forces on displaced atoms in VASP, 2 runs (24 atoms): 764 to 960 s each on 16 vCPUs (AMD EPYC).", "LDA relaxation in VASP (24 atoms): 165 s on 16 vCPUs (Intel Xeon).", "LDA forces on displaced atoms in VASP, 3 runs (24 atoms): 136 to 622 s each on 16 vCPUs (AMD EPYC, Intel Xeon).", "r²SCAN+rVV10 relaxation under constant forces in VASP (24 atoms): 812 s on 16 vCPUs (AMD EPYC).", "r²SCAN+rVV10 levels on a fine mesh in VASP (24 atoms): 454 s on 16 vCPUs (Intel Xeon).", "PBEsol relaxation under constant forces in VASP (24 atoms): 172 s on 16 vCPUs (AMD EPYC).", "PBEsol levels on a fine mesh in VASP, 2 runs (24 atoms): 246 to 336 s each on 16 vCPUs (AMD EPYC, Intel Xeon).", "LDA permittivity and Born charges by perturbation theory in VASP (24 atoms): 753 s on 16 vCPUs (Intel Xeon).", "LDA relaxation under constant forces in VASP (24 atoms): 425 s on 16 vCPUs (AMD EPYC).", "LDA levels on a fine mesh in VASP (24 atoms): 279 s on 16 vCPUs (AMD EPYC).", "HSE06 single point in VASP (24 atoms): 532 s on 32 vCPUs (Intel Xeon).", "dielectric-dependent hybrid single point in VASP (24 atoms): 720 s on 32 vCPUs (Intel Xeon).", "r²SCAN+rVV10 permittivity and Born charges in finite fields in VASP (24 atoms): 1,935 s on 32 vCPUs (AMD EPYC)."]}